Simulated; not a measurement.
{"formula": "CeGdZn2As2O2", "space_group": "P4mm", "property": "relaxed structure and formation energy", "method": {"name": "r²SCAN", "program": "dft", "known_error": "On compounds other than oxides and halides in our tests, it missed measured formation enthalpies by 0.06 eV per atom and volumes by 1.6% on average. Its competing phases and elements may have used any of our builds. Put on one zero, their energies agreed within 0.13 meV per atom in nine of ten, but about one magnetic run in fifty ended in another state."}, "notes": ["A learned potential took the relaxation's first steps, and DFT finished it. No distortion of lower symmetry was looked for, except any that an order of spins or orbitals brings, so the crystal may be unstable against one.", "The hull is built from a list of measured and predicted phases of these elements, in the same method. Most of those were relaxed by a learned potential and then loosely by DFT, which in a few left the potential's cell as it was.", "A label such as As1 counts that element's sites, in the structure's order.", "Our list of phases has no other structure of this formula, so none was compared.", "r²SCAN leaves the 4f electron of trivalent Ce at the Fermi level, which can make an insulator a metal. A partly filled 4f shell has several states in r²SCAN, and a calculation can end in one that is up to 0.1 eV per atom above the lowest.", "Beside the open 4f shell of trivalent Ce, Eu or Yb, the gap in r²SCAN usually opens at the 4f levels, and was 4 to 8 times too narrow in our tests on five oxides.", "r²SCAN can choose the wrong magnetic order, or give one to a crystal that really has none.", "The moment on Ce is the spin alone, without the orbital moment, which opposes the spin and is usually larger."], "caution": "Some of these results are doubtful; see the notes after them.", "values": {"formation_energy_eV_per_atom": -2.012, "energy_above_hull_meV_per_atom": 3, "cohesive_energy_eV_per_atom": 4.81, "band_gap_eV": 0.12, "gap_is_direct": false, "least_direct_gap_eV": 0.15, "density_g_per_cm3": 7.01, "volume_Å3_per_atom": 18.05, "magnetic_order": "ferrimagnetic", "kind_of_order_is_decided_in_this_method": false, "net_moment_μB_per_formula_unit": 6.0, "dimensions_of_bonding": 3, "is_polar": true, "nearest_neighbours_Å": {"Gd–O": 2.29, "Ce–O": 2.35, "Zn–As": 2.55}, "neighbours": {"Ce": "4 O at 2.35 Å and 4 As at 3.33 Å [CeO₄As₄ square antiprism; 1 more As at 4.09 Å]", "Gd": "4 O at 2.29 Å and 4 As at 3.34 Å", "Zn": "4 As at 2.55 Å and 4 Zn at 2.84 Å [ZnAs₄ tetrahedron, angles 104 to 112°]", "As1": "4 Zn at 2.55 Å and 4 Gd at 3.34 Å", "As2": "4 Zn at 2.55 Å and 4 Ce at 3.33 Å", "O": "2 Gd at 2.29 Å and 2 Ce at 2.35 Å"}, "shortest_distances_of_other_pairs_Å": {"Ce–Gd": 3.67, "Ce–Zn": 3.88, "Gd–Zn": 3.89}, "lowest_mixture_of_other_formulas": [{"formula": "CeZnAsO", "space_group": "P4/nmm", "share_of_atoms": 0.5, "formation_energy_eV_per_atom": -2.029, "structure_is_by_analogy": true}, {"formula": "GdZnAsO", "space_group": "P4/nmm", "share_of_atoms": 0.5, "formation_energy_eV_per_atom": -2.002, "structure_is_from": "the Materials Project"}], "energy_above_that_mixture_meV_per_atom": 3}, "structure": {"cell": {"a": 4.01, "c": 8.981}, "sites": [["Ce", "1a", 0, 0, 0], ["Gd", "1b", 0.5, 0.5, 0.2591], ["Zn", "2c", 0.5, 0, 0.6301], ["As", "1a", 0, 0, 0.4552], ["As", "1b", 0.5, 0.5, 0.805], ["O", "2c", 0.5, 0, 0.1365]], "relaxed_in": "r²SCAN", "before_relaxation": {"source": "a calculated one from the Open Quantum Materials Database", "space_group": "P4mm", "cell": {"a": 4.034, "c": 9.003}, "sites": [["Ce", "1a", 0, 0, 0], ["Gd", "1b", 0.5, 0.5, 0.2602], ["Zn", "2c", 0.5, 0, 0.6334], ["As", "1a", 0, 0, 0.4577], ["As", "1b", 0.5, 0.5, 0.8123], ["O", "2c", 0.5, 0, 0.1424]]}}, "notes_on_the_results": {"notes": ["Through its 4 As and 4 O, Ce shares faces with 4 Ce, edges with 4 Gd and 4 Zn, and corners with 4 Ce and 8 Zn. Through its 4 As and 4 O, Gd shares faces with 4 Gd, edges with 4 Ce and 4 Zn, and corners with 4 Gd and 8 Zn. Through its 4 As, Zn shares edges with 2 Ce, 2 Gd and 4 Zn, and corners with 4 Ce, 4 Gd and 4 Zn (Zn–As–Zn 104°).", "The formation energy is relative to fcc Ce, ferromagnetic hcp Gd, hcp Zn, black As (not its usual form) and O₂ molecules.", "The magnetic order is undecided, since the lowest states are too close to rank with confidence.", "A distortion to a lower symmetry shifts atoms by up to 0.03 Å, which is averaged out in the structure that is given. Before that averaging, Ce has 4 O (1 at 2.32, 2 at 2.35 and 1 at 2.37 Å).", "The band gap is indirect, from a point near k = (0.08, 0.07, 0.3) to Γ. At their nearest, the two edges' k-points lie 0.27 Å⁻¹ apart. Both edges of the gap belong to the minority spin. The least direct gap within one spin lies at Γ. Here k is in the reciprocal axes of the conventional cell."]}, "run_times": {"relaxation_and_ground_state": ["The learned potential PET-OMat, first guess at the structure, which DFT may not use (8 atoms): 7 s on 4 vCPUs (AMD EPYC).", "r²SCAN single point, 7 runs (spin-polarised): from 18 s (8 atoms, 64 k-points) to 6.1 min (8 atoms, 252 k-points) on 4 vCPUs, summing to 14 min.", "r²SCAN single point, 5 runs (16 atoms, 128 k-points, spin-polarised, light settings): 34 s to 3.0 min each on 16 vCPUs, summing to 11 min.", "r²SCAN relaxation, 4 runs (spin-polarised): from 2.1 min (8 atoms, 294 k-points, 8 steps) to 17 min (16 atoms, 300 k-points, 4 steps) on 16 vCPUs, summing to 29 min.", "r²SCAN single point (16 atoms, 126 k-points, spin-polarised): 78 s on 16 vCPUs (Intel Xeon).", "r²SCAN single point with band energies, 2 runs (8 atoms, 252 k-points, spin-polarised): 90 s (bands at 253 k-points) and 2.2 min (bands at 22 k-points) on 16 vCPUs.", "Together these used 13 vCPU-hours."]}}